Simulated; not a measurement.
{"formula": "Y2RhZn16", "space_group": "R3m", "property": "optical response and colour of a metal", "method": {"name": "r²SCAN", "program": "dft", "known_error": "In our tests on 21 metals, its reflectance near 633 nm missed the measured one by 4 percentage points in the median, but by 19 to 28 in copper, TiN and AuAl₂, and in an earlier test by 38 in VN."}, "notes": ["The spectrum is that of independent particles, without local fields or spin–orbit coupling. The free electrons' damping isn't calculated, but taken as 0.1 eV. The transitions between bands are smeared by 0.1 eV, and their lifetimes, which would smooth peaks and dips, are left out.", "A reflectance is a flat surface's at normal incidence, and the colour is that of its mirror reflection in daylight. They and ε are means over polarisations. The film is free-standing and has that mean ε, and the sunlight is AM1.5G. The sphere is far smaller than the wavelength, and a value for a range is a mean over photon energy.", "The lowest plasmon is taken as the first energy at which ε₁ rises through zero with an ε₂ under 2, or under 5 if that zero is sharp. The strongest peak of energy loss can lie far higher. Over 8 eV ε₁ often grazes zero, so the plasmon can be many eV wide, and another zero could have counted. Its energy hasn't been tested against measurement."], "structure": {"cell": {"a": 8.854, "c": 12.934}, "sites": [["Y", "3a", 0, 0, 0], ["Y", "3a", 0, 0, 0.3306], ["Rh", "3a", 0, 0, 0.5622], ["Zn", "3a", 0, 0, 0.7623], ["Zn", "9b", 0.164, 0.836, 0.4932], ["Zn", "9b", 0.1653, 0.8347, 0.1461], ["Zn", "9b", 0.172, 0.828, 0.8426], ["Zn", "18c", 0.0446, 0.3775, 0.3257]], "relaxed_in": "r²SCAN", "starting_structure": "a calculated one from the Alexandria database"}, "values": {"unscreened_plasma_energy_of_free_electrons_eV": 3.28, "least_unscreened_plasma_energy_over_polarisations_eV": 3.04, "polarisation_of_plasmon_and_onset": "along c", "lowest_plasmon_eV": 13.39, "interband_onset_eV": null, "reflectance_percent": {"450 nm": 59, "550 nm": 56, "633 nm": 59, "650 nm": 60}, "permittivity_at_633_nm": {"ε1": -5.3, "ε2": 19}, "interband_ε2": {"0.5 eV": 133, "0.75 eV": 71, "1 eV": 49, "1.25 eV": 33, "1.5 eV": 25, "2 eV": 18, "3 eV": 15, "5 eV": 7.7}, "plasmonic_quality_−ε1/ε2_at_633_nm": 0.28, "colour_CIELAB": {"L*": 80, "a*": 1, "b*": -1, "C*": 2}, "sunlight_absorbed_by_an_opaque_piece_percent": 34, "daylight_through_a_10_nm_film_percent": 22, "width_of_hyperbolic_range_eV": 0.0, "absorption_of_a_small_sphere_in_water_um2_per_um3": {"400 to 700 nm": 14, "700 to 1350 nm": 4.3}, "mean_interband_ε2_from_800_to_2500_nm": 56}, "ground_state": {"method": "r²SCAN", "program": "dft", "energy_above_hull_meV_per_atom": 11, "magnetic_order": "none"}, "notes_on_the_results": {"notes": ["The free electrons' plasma energy is 3.28 eV (3.0 across c and 3.7 along c). The plasmon is given for light polarised along c, where the crystal conducts best. With the transitions between bands, the lowest plasmon lies at 13.39 eV, where that polarisation's ε₁ rises through zero and ε₂, with the free electrons' part, is 0.76.", "For light polarised along c, the ε₂ of the transitions between bands is already over 1 at 0.3 eV, the lowest energy that is looked at, so no onset is given. A clear window, in which it stays under 1 just above the plasmon, is looked for only where the plasmon lies under 5 eV.", "At 633 nm, depending on the polarisation, it reflects 57% across c and 63% along c, a contrast of 6 points.", "The absorption of a small sphere of it in water has no strong, clear peak between 0.5 and 5 eV, but rises to 64 μm² per μm³ by 5 eV. The sphere's plasmon needs ε₁ near −3.5 and a small ε₂."]}, "run_times": {"this_property": ["r²SCAN single point with independent-particle optics (19 atoms, 200 k-points, 221 bands, k·p interpolation between the k-points): 3.3 min on 4 vCPUs (AMD EPYC)."]}}